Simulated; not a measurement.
{"formula": "AmSbO4", "space_group": "P2_1/c", "property": "magnetic ground state among collinear orders", "method": {"name": "r²SCAN", "program": "dft", "known_error": "On compounds of Ce, Yb and the actinides in our tests, it told rightly whether a magnet has a net moment or is an antiferromagnet in 29 of 41, and gave moments to 30 of 43 that have no magnetic order."}, "notes": ["The moments are spins alone, and a site's is that within a sphere whose radius is about 0.4 of its atom's shortest bond.", "The values with spin–orbit coupling rest on a further run, with no atom moved and the spins started along c. All the others leave it out.", "Rough estimates, from structures that learned potentials relaxed, put some other structures of this formula higher, and DFT didn't calculate them.", "Nearly all the compounds of Am from which the hull is built are copies of like elements' compounds, so a missing competing phase is likelier than usual.", "A partly filled 5f shell has several states in r²SCAN, and a calculation can end in one that is up to 0.1 eV per atom above the lowest, with another gap and another ranking of the magnetic orders. In our tests against measurement, r²SCAN bound trivalent americium too weakly, by about 0.8 eV for each Am atom, and tetravalent by 0.4. So it can make americium divalent where it really isn't.", "The moments on americium are the spins alone, without the orbital moment. In trivalent americium, the usual kind, the orbital moment cancels the spin, so americium may really have no moment.", "r²SCAN puts the filled 5f levels of americium too high and the empty ones too low, so the real gap may be much wider than r²SCAN's, as it was by 1.5 to 2 eV in our tests of three dioxides.", "The ground state's two gaps alone don't show whether spin–orbit coupling has inverted the bands.", "With spin–orbit coupling a gap in r²SCAN is usually too narrow, unless the bands are inverted, so it needn't be nearer the real one than the gap without."], "caution": "Some of these results are doubtful; see the notes after them.", "values": {"magnetic_order": "antiferromagnetic", "kind_of_order_is_decided_in_this_method": false, "net_moment_μB_per_formula_unit": 0.0, "site_moments_μB": {"Am": [5.4, -5.4]}, "with_spin_orbit": {"sizes_of_spin_moments_μB": {"Am": 5.22}}, "without_it_on_the_same_k_points": {"sizes_of_spin_moments_μB": {"Am": 5.4}}, "list_of_orders": [{"order": "the ground state's order (spins opposed in all of the Am–Am pairs at 3.83 Å, all at 3.86 Å and all at 5.95 Å)", "energy_meV_per_magnetic_atom": -2.5}, {"order": "spins opposed in all of the Am–Am pairs at 3.83 Å, all at 3.86 Å and none at 5.95 Å", "energy_meV_per_magnetic_atom": -2.4}, {"order": "spins opposed in all of the Am–Am pairs at 3.83 Å, none at 3.86 Å and all at 5.95 Å", "energy_meV_per_magnetic_atom": -2.2}, {"order": "spins opposed in all of the Am–Am pairs at 3.83 Å, none at 3.86 Å and none at 5.95 Å", "energy_meV_per_magnetic_atom": -2.2}, {"order": "parallel spins", "energy_meV_per_magnetic_atom": 0}]}, "structure": {"cell": {"a": 7.697, "b": 5.462, "c": 7.656, "beta": 100.29}, "sites": [["Am", "4e", 0.1454, 0.2291, 0.3986], ["Sb", "4e", 0.3371, 0.7327, 0.1976], ["O", "4e", 0.1221, 0.5179, 0.1696], ["O", "4e", 0.1653, -0.003, 0.1322], ["O", "4e", 0.3302, 0.6408, 0.9437], ["O", "4e", 0.4424, 0.0844, 0.8007]], "relaxed_in": "r²SCAN", "starting_structure": "a guess, made by putting other elements into another crystal's structure, with its cell estimated from like compounds, by learned potentials and a fit to DFT's volumes"}, "ground_state": {"method": "r²SCAN", "program": "dft", "energy_above_hull_meV_per_atom": 0}, "notes_on_the_results": {"notes": ["By their coarse meshes of k-points, the list's energies can be several meV off.", "The magnetic order is undecided, since the lowest states are too close to rank with confidence. One of them has a net moment of 3.0 μB per formula unit, and the values are for another. Spins are opposed in all of the Am–Am pairs at 3.83 Å and in all at 3.86 Å. The spins form alternating (1 0 −1) layers, 2.9 Å apart.", "This is the lowest state found from 13 collinear starts. The list's distances and energies, per Am, are from rougher runs with fewer k-points, on the structure relaxed from parallel spins. With the full k-points, and relaxed only where that promised a gain, this state lies 2.5 meV per Am below parallel spins. Relaxing this order promised next to no gain, so its structure is the one to which the parallel start relaxed. The gap depends on the order: in r²SCAN and on the same k-points, another state, with a net moment of 3.0 μB per formula unit, has a gap that is 0.11 eV narrower. The list leaves out further states, from −1.9 up."]}}